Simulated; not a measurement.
{"formula": "NbCo2B2", "space_group": "I4/mmm", "property": "Bader charges", "method": {"name": "r²SCAN, with Bader's analysis of the density", "program": "our DFT code", "known_error": "In our tests on over 100 crystals, our DFT code's and VASP's mean charges of an element differed by 0.01 e in the median, and by about 0.3 e at most, in perchlorates, where our DFT code's match a calculation with all the electrons."}, "notes": ["A Bader charge is not an oxidation state: in a salt it's usually smaller, and in an alloy it also counts how the atoms share the space.", "Our own script averages the atoms' charges, and gives any maximum of the density on a bond between two like atoms of a non-metal or metalloid to those atoms.", "Electrons between the atoms, as in an electride, count as an atom's unless the density has a maximum there.", "The remaining notes are on the crystal's structure and ground state.", "r²SCAN puts the magnetic metals Cr, Fe and Co too low in energy beside many of their compounds, so one that has been made can seem unstable, most of all where that element is among its competing phases."], "structure": {"cell": {"a": 3.363, "c": 8.439}, "sites": [["Nb", "2a", 0, 0, 0], ["Co", "4d", 0, 0.5, 0.25], ["B", "4e", 0, 0, 0.3902]], "relaxed_in": "r²SCAN", "starting_structure": "a calculated one from the Open Quantum Materials Database"}, "values": {"mean_charges_e": {"Nb": 1.6, "Co": -0.18, "B": -0.62}, "mean_basin_volumes_Å3": {"Nb": 11.6, "Co": 9.8, "B": 8.3}}, "ground_state": {"method": "r²SCAN", "program": "our DFT code", "energy_above_hull_meV_per_atom": 16, "magnetic_order": "none"}, "run_times": {"this_property": ["Our DFT code, r²SCAN single point with Bader charges (5 atoms, 1,944 k-points): 15 s on 4 vCPUs (AMD EPYC)."]}}